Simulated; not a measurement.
{"formula": "TlTaS3", "space_group": "Pnma", "property": "point defect", "of": {"defect": "S vacancy", "site": ["S", "4c", 0.2461, 0.25, 0.7875]}, "method": {"name": "HSE06 supercell at one k-point, with the atoms held where r²SCAN left them after a search in PBEsol, and corrected for its size", "program": "VASP 6.6.1, with our DFT code for the band gap and the permittivities, and pydefect 0.10.1 for the correction", "known_error": "Seven anion vacancies' levels were 0.5 eV from measured ones on average."}, "notes": ["A shallow level's depth isn't the hybrid's own, since the model takes its mass and permittivity from the study in r²SCAN."], "caution": "Some of these results are doubtful; see the notes after them.", "values": {"host_band_gap_eV": 1.09, "stable_charges": [2, 1, 0], "further_charges_may_be_stable": true, "transition_levels": [{"charges": "+2/+1", "above_valence_band_eV": 1.07, "below_conduction_band_eV": 0.02, "kind": "shallow donor"}, {"charges": "+1/0", "above_valence_band_eV": 1.09, "below_conduction_band_eV": 0.0, "kind": "shallow donor"}]}, "structure": {"cell": {"a": 9.34, "b": 3.519, "c": 14.456}, "sites": [["Tl", "4c", 0.0253, 0.25, 0.1726], ["Ta", "4c", 0.3389, 0.25, 0.9305], ["S", "4c", 0.2461, 0.25, 0.7875], ["S", "4c", 0.3082, 0.25, 0.5], ["S", "4c", 0.479, 0.25, 0.0982]], "relaxed_in": "r²SCAN", "starting_structure": "a measured one from the Crystallography Open Database"}, "ground_state": {"method": "r²SCAN", "program": "our DFT code", "energy_above_hull_meV_per_atom": 0, "magnetic_order": "none"}, "notes_on_the_results": {"notes": ["Charges from +2 to 0 were calculated, in a supercell of 60 atoms whose images lie 10.0 Å apart. There, at one mean-value k-point, away from Γ, VASP relaxed six defect structures with PBEsol, and then, with r²SCAN, the best at each charge that the defect held. A relaxation stops, often at its first step in the second functional, once it is predicted to gain under 4 meV more in the first or 8 meV in the second, and that gain is counted. One that runs out of steps may have up to 50 meV left. The size correction (after Kumagai and Oba) uses a static permittivity of 20 to over 200 by axis. Of three sites it is on the one that is lowest at a charge of +2, by 0.86 and 0.93 eV in PBEsol. Its other charges were started only there, and on another site its levels may differ.", "VASP then ran HSE06 on two of the defect's structures and on the perfect cell, with the atoms held. Those are the states that were stable in r²SCAN or might become so, and the hybrid hasn't tested any other charge. The valence-band top is the perfect cell's highest level, moved by r²SCAN's step from its k-point to the true top, and the gap of 1.1 eV is HSE06's by our DFT code. These values leave out spin–orbit coupling, which hardly changes the ground state's gap.", "As the Fermi level rises through the gap, the defect's charge goes from +2 to +1, then 0. (+2/+1) is shallow: no deeper state of its electron was found, and a hydrogen-like model with a calculated band mass of 0.73 free-electron masses binds it by roughly 0.018 eV. (+1/0) is shallow: no deeper state of its electron was found, and a hydrogen-like model with a calculated band mass of 0.73 free-electron masses binds it by under 0.01 eV. No negative state was found to be stable in the gap.", "Counting from the valence-band top, the study from r²SCAN's energies, in the same gap, has (+2/+1) shallow, about 0.018 eV from the conduction-band bottom by a hydrogen-like model; (+1/0) shallow, under 0.01 eV from the conduction-band bottom by a hydrogen-like model.", "At a charge of +2, its nearest Ta (at first 2.24 Å away) moves about 0.75 Å outwards.", "At a charge of +1, HSE06 leaves a force of 1.3 eV/Å, net of any in the perfect cell, on an atom of a localised state that misses being stable by 0.28 eV, so that state might gain up to some tenths of an eV by relaxing.", "No run was made at a negative charge, since the search stops where PBEsol shows no level of the defect's own for more electrons, so such a state isn't ruled out.", "The remaining notes are on the crystal's structure and ground state.", "Without spin–orbit coupling, a narrow gap in r²SCAN of a compound of Sb, Te, Hg or Tl can be too wide as well as too narrow."]}, "run_times": {"this_property": ["Our DFT code, r²SCAN single point (20 atoms, 20 k-points): 9 s on 4 vCPUs (AMD EPYC).", "Our DFT code, r²SCAN single point (20 atoms, 84 k-points): 19 s on 4 vCPUs (AMD EPYC).", "Our DFT code, HSE06 single point with band energies (20 atoms, 32 k-points, bands at 3 k-points): 2.1 min on 32 vCPUs (AMD EPYC).", "Our DFT code, HSE06 single point (20 atoms, 32 k-points): 93 s on 32 vCPUs (AMD EPYC).", "Our DFT code, r²SCAN single point with band energies (20 atoms, 48 k-points, bands at 4 k-points): 17 s on 4 vCPUs (AMD EPYC).", "Our DFT code, r²SCAN DFPT Γ-point phonons, permittivity and Born charges with their ground state (20 atoms, 84 k-points, 384-point k-mesh for the density and further k-points of its own for the field's response): 4.6 min on 16 vCPUs (AMD EPYC).", "Our DFT code, r²SCAN DFPT Γ-point phonons with their ground state (20 atoms, 330 k-points): 4.2 min on 16 vCPUs (AMD EPYC).", "pydefect, finite-size charge corrections, 9 runs: 2 to 5 s each on 4 vCPUs (AMD EPYC), summing to 30 s.", "Its runs, timed or not, include those on the perfect crystal, and the semilocal search for the defect's structures."]}}